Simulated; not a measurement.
{"formula": "Tb3Fe5O12", "space_group": "Ia-3d", "property": "relaxed structure and ground state", "method": {"name": "r²SCAN+rVV10", "program": "our DFT code", "in_general": "The crystal is relaxed with density functional theory in our DFT code, a plane-wave PAW code, using r²SCAN+rVV10, with spin. That is r²SCAN, a meta-GGA functional, with the nonlocal rVV10 term for dispersion forces. DFT starts from a learned potential's guess (PET-MAD or PET-OMat) where that lies near the starting structure, and from the starting structure too where the guess goes far. A few collinear magnetic orders are tried wherever a moment survives, and the relaxation keeps the starting symmetry unless such an order lowers it. All this is at 0 K, for perfectly ordered crystals, without zero-point energy, spin–orbit coupling or a Hubbard U.", "caveats": ["Holding 4f in the core leaves false steps in formation energy. Beyond La's own error against measurement, our sesquioxides in plain r²SCAN are bound too weakly by 0.4 eV for each Pr, 0.25 for Nd and 0.1 for Sm, and too strongly by up to 0.1 for Tb to Er and 0.2 for Tm.", "The steps are smaller in alloys. The energy above competing phases mostly cancels these steps. A frozen 4f shell overstates the lanthanides' contraction. In our r²SCAN tests against measured cells, insulators' volumes were typically 2% too large with Pr or Nd and 1 to 2% too small with Dy to Tm, against 0.5% too large with Y, La or Lu.", "Our PAW files hold the 4f electrons of Tb in the core, as those of a trivalent ion, so its 4f moments and levels are left out unless a method treats that shell by name."]}, "notes": ["Tb is calculated as trivalent, with its 4f electrons held in the core, so their moment and levels are left out. Its PAW file is pslibrary's, regenerated by Quantum ESPRESSO 7.5's atomic code with an added f projector that was set by agreement with VASP.", "Holding 4f in the core leaves false steps in formation energy. Beyond La's own error against measurement, our sesquioxides in plain r²SCAN are bound too weakly by 0.4 eV for each Pr, 0.25 for Nd and 0.1 for Sm, and too strongly by up to 0.1 for Tb to Er and 0.2 for Tm. Gd's and Lu's, with 4f in the valence, are 0.15 and 0.2 too weak on that scale. The steps are smaller in alloys. The energy above competing phases mostly cancels these steps. A frozen 4f shell overstates the lanthanides' contraction. In our r²SCAN tests against measured cells, insulators' volumes were typically 2% too large with Pr or Nd and 1 to 2% too small with Dy to Tm, against 0.5% too large with Y, La or Lu."], "structure": {"cell": {"a": 12.336}, "sites": [["Tb", "24c", 0.125, 0, 0.25], ["Fe", "16a", 0, 0, 0], ["Fe", "24d", 0.375, 0, 0.25], ["O", "96h", 0.0277, 0.0568, 0.6501]], "relaxed_in": "r²SCAN+rVV10", "starting_structure": "a measured one from the Crystallography Open Database", "before_relaxation": {"space_group": "Ia-3d", "cell": {"a": 12.435}, "sites": [["Tb", "24c", 0.125, 0, 0.25], ["Fe", "16a", 0, 0, 0], ["Fe", "24d", 0.375, 0, 0.25], ["O", "96h", 0.0271, 0.0562, 0.6495]]}}, "values": {"volume_Å3_per_atom": 11.73, "density_g_per_cm3": 6.71, "band_gap_eV": 1.44, "least_direct_gap_eV": 1.57, "magnetic_order_without_4f_moments": "ferrimagnetic", "net_spin_moment_without_4f_moments_μB_per_formula_unit": 5.0, "largest_atomic_spin_moment_without_4f_moments_μB": 3.82}, "measured": ["Measured at an unlisted temperature: a = 12.435 Å (Izvestiya Akademii Nauk SSSR, Neorganicheskie Materialy 9, 809, 1973; COD 1525935). The relaxed volume is 2.4% smaller. In the measured cell, the relaxed fractional coordinates put every atom within 0.02 Å of its measured place."], "notes_on_the_results": {"notes": ["Relaxed Tb₃Fe₅O₁₂: space group Ia-3d, 80 atoms in the primitive cell, 11.73 Å³ per atom, 6.71 g/cm³", "Neighbours: Tb has 8 O (4 at 2.36 and 4 at 2.43 Å). Fe1 has 6 O at 2.01 Å [FeO₆ octahedron, angles 84 to 96°]. Fe2 has 4 O at 1.86 Å [FeO₄ tetrahedron, angles 100 to 115°]. O has 2 Fe at 1.86 and 2.01 Å (126° apart) and 2 Tb at 2.36 and 2.43 Å. The shortest Tb–Fe distance is 3.08 Å, Fe–Fe 3.45 Å and Tb–Tb 3.78 Å.", "Formation energy: −2.608 eV per atom, from hcp Tb (space group P6_3/mmc), ferromagnetic bcc Fe (space group Im-3m) and O₂ molecules.", "Magnetism: ferrimagnetic, with a net moment of 5.00 μB per formula unit (μ₀M = 0.248 T). Spins are opposed in all of the Fe1–Fe2 pairs at 3.45 Å and in none of the Fe2–Fe2 pairs at 3.78 Å. The moments within atomic spheres, whose radii are about 0.4 of each atom's shortest bond and so grow with it, are Fe1 −3.82, Fe2 3.56, O 0.08 μB. Tb's 4f moment is left out, since its 4f electrons are held in the core.", "This is the lowest state found from 79 collinear starts. On the structure relaxed from parallel spins, rougher runs with fewer k-points give the states these energies in meV per Fe, by the share of pairs that are opposed: this order (all of Fe1–Fe2 at 3.46 Å, none of Fe2–Fe2 at 3.80 Å and none of Fe1–Fe1 at 5.37 Å), −273; 5/6 of Fe1–Fe2 at 3.46 Å, 1/4 of Fe2–Fe2 at 3.80 Å and 1/4 of Fe1–Fe1 at 5.37 Å, −238; 3/4 of Fe1–Fe2 at 3.46 Å, half of Fe2–Fe2 at 3.80 Å and 5/8 of Fe1–Fe1 at 5.37 Å, −223; parallel, 0. With each relaxed and with the full k-points, this state lies 286 meV per Fe below parallel spins. The list leaves out further states, from −221 up.", "Band gap (r²SCAN+rVV10): 1.44 eV, from the top of the valence bands at Γ in the majority spin to the bottom of the conduction bands at Γ in the other. The least direct gap within one spin is 1.57 eV, at Γ."]}, "run_times": {"this_calculation": ["The learned potential PET-OMat, first guess at the structure, which DFT may not use (80 atoms): 15 s on 4 vCPUs (AMD EPYC).", "Our DFT code, r²SCAN+rVV10 single point, 83 runs: from 9 s (80 atoms, 3×3×3 k-mesh, light settings) to 2.9 min (80 atoms, 3×3×3 k-mesh, spin-polarised, light settings) on 16 vCPUs, summing to 84 min.", "Our DFT code, r²SCAN+rVV10 relaxation, 2 runs (80 atoms, 3×3×3 k-mesh, spin-polarised, 5 steps): 30 to 36 s each on 16 vCPUs (AMD EPYC).", "Our DFT code, r²SCAN+rVV10 single point with band energies, 3 runs (80 atoms, 4×4×4 k-mesh, spin-polarised): from 39 s (bands at 2 k-points) to 64 s (bands at 8 k-points) on 16 vCPUs, summing to 2.7 min.", "Together these used 23 vCPU-hours."]}}